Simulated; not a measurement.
{"formula": "IrSb3", "space_group": "Im-3", "property": "phonon spectrum", "method": {"name": "harmonic phonons by finite displacements in r²SCAN", "program": "The DFT code for the forces and phonopy 4.13 for the interpolation, with our own scripts for the force constants and sums", "known_error": "In our tests of r²SCAN on insulators without moments, the highest optical frequency at Γ, without any longitudinal shift, was typically 1.3% from the measured one (91 crystals) and the entropy at 298 K 1.2% (62), with nine in ten within about 6 and 4%, but one soft polar mode was 30% too low."}, "notes": ["The force constants are from frozen waves at 3 distinct wavevectors, on a superlattice that is at least 16 Å across.", "The LO–TO splitting is from Born charges and ε∞ found by perturbation theory with r²SCAN.", "The optical frequencies at Γ are without the shift of the longitudinal modes.", "The sums over the modes are given whether or not the crystal survives to each temperature, and leave out anharmonicity and thermal expansion.", "An instability between the calculated wavevectors could be missed, as could a weak one to a uniform strain.", "The Debye temperature is that of a Debye spectrum with the same mean frequency, and can lie far from the usual one, which rests on the sound waves.", "The dispersion's lines are in the reciprocal axes of the conventional cell, and run from Γ up to the wave that doubles the primitive cell. A point with * is interpolated, which is least sure for the lowest branches, and can make a real mode imaginary. At ζ = 0 the longitudinal modes have their shift for that direction.", "The values leave out spin–orbit coupling."], "caution": "The crystal's structure or ground state is in some doubt; see the notes after the results.", "structure": {"cell": {"a": 9.327}, "sites": [["Ir", "8c", 0.25, 0.25, 0.25], ["Sb", "24g", 0, 0.1534, 0.3397]], "relaxed_in": "r²SCAN", "starting_structure": "a measured one from the Crystallography Open Database"}, "values": {"has_imaginary_modes": false, "highest_frequency_cm-1": 225, "optical_frequencies_at_gamma_cm-1": [86, 86, 86, 88, 88, 88, 97, 109, 109, 112, 112, 112, 123, 123, 123, 140, 140, 140, 144, 144, 149, 149, 149, 161, 172, 172, 172, 181, 181, 181, 191, 198, 198, 198, 202, 202, 202, 204, 204, 204, 206, 206, 206, 210, 210], "highest_longitudinal_frequency_at_gamma_cm-1": 212, "frequencies_at_zone_boundary_cm-1": {"H": [55, 55, 55, 77, 77, 77, 90, 90, 90, 99, 99, 99, 111, 111, 111, 121, 121, 121, 127, 127, 135, 158, 158, 158, 164, 164, 164, 165, 165, 166, 178, 178, 186, 186, 186, 195, 195, 195, 198, 198, 198, 201, 209, 209, 209, 213, 213, 225], "N": [58, 60, 60, 72, 73, 88, 89, 90, 93, 93, 102, 104, 110, 113, 113, 117, 124, 126, 126, 127, 141, 144, 146, 149, 155, 159, 163, 168, 168, 168, 184, 186, 190, 193, 193, 194, 198, 199, 200, 202, 202, 203, 203, 205, 208, 212, 212, 217]}, "dispersion_cm-1": {"(ζ, 0, 0)": {"ζ = 0": [0, 0, 0, 86, 86, 86, 88, 88, 88, 97, 109, 109, 112, 112, 115, 123, 123, 123, 140, 140, 141, 144, 144, 149, 149, 154, 161, 172, 172, 172, 181, 181, 185, 191, 198, 198, 198, 201, 201, 204, 204, 204, 204, 206, 206, 210, 210, 212], "ζ = 1/2*": [42, 43, 69, 72, 77, 82, 89, 91, 92, 94, 102, 106, 110, 112, 115, 115, 118, 125, 127, 133, 143, 143, 151, 153, 157, 157, 161, 168, 171, 174, 175, 184, 185, 193, 195, 195, 196, 199, 200, 201, 202, 203, 205, 206, 208, 210, 212, 219], "ζ = 1": [55, 55, 55, 77, 77, 77, 90, 90, 90, 99, 99, 99, 111, 111, 111, 121, 121, 121, 127, 127, 135, 158, 158, 158, 164, 164, 164, 165, 165, 166, 178, 178, 186, 186, 186, 195, 195, 195, 198, 198, 198, 201, 209, 209, 209, 213, 213, 225]}, "(ζ, ζ, 0)": {"ζ = 0": [0, 0, 0, 86, 86, 86, 88, 88, 88, 97, 109, 109, 112, 112, 115, 123, 123, 123, 140, 140, 141, 144, 144, 149, 149, 154, 161, 172, 172, 172, 181, 181, 185, 191, 198, 198, 198, 201, 201, 204, 204, 204, 204, 206, 206, 210, 210, 212], "ζ = 1/4*": [32, 37, 57, 77, 78, 80, 89, 90, 90, 99, 102, 108, 110, 111, 112, 119, 124, 129, 133, 138, 139, 143, 147, 148, 151, 153, 161, 170, 173, 176, 178, 183, 185, 194, 195, 196, 197, 198, 201, 203, 203, 204, 205, 205, 207, 211, 212, 214], "ζ = 1/2": [58, 60, 60, 72, 73, 88, 89, 90, 93, 93, 102, 104, 110, 113, 113, 117, 124, 126, 126, 127, 141, 144, 146, 149, 155, 159, 163, 168, 168, 168, 184, 186, 190, 193, 193, 194, 198, 199, 200, 202, 202, 203, 203, 205, 208, 212, 212, 217]}, "(ζ, ζ, ζ)": {"ζ = 0": [0, 0, 0, 86, 86, 86, 88, 88, 88, 97, 109, 109, 112, 112, 115, 123, 123, 123, 140, 140, 141, 144, 144, 149, 149, 154, 161, 172, 172, 172, 181, 181, 185, 191, 198, 198, 198, 201, 201, 204, 204, 204, 204, 206, 206, 210, 210, 212], "ζ = 1/2*": [61, 61, 75, 75, 75, 88, 88, 88, 90, 90, 90, 111, 116, 120, 120, 120, 123, 123, 125, 125, 125, 145, 145, 145, 159, 159, 159, 167, 167, 167, 190, 190, 190, 193, 193, 197, 197, 197, 198, 202, 202, 202, 202, 202, 207, 213, 213, 213], "ζ = 1": [55, 55, 55, 77, 77, 77, 90, 90, 90, 99, 99, 99, 111, 111, 111, 121, 121, 121, 127, 127, 135, 158, 158, 158, 164, 164, 164, 165, 165, 166, 178, 178, 186, 186, 186, 195, 195, 195, 198, 198, 198, 201, 209, 209, 209, 213, 213, 225]}}, "density_of_states": {"bin_width_cm-1": 20, "percent_of_modes": [0, 1, 3, 7, 11, 12, 10, 10, 9, 18, 19, 0]}, "mean_frequency_cm-1": 148, "mean_frequency_by_element_cm-1": {"Ir": 143, "Sb": 149}, "debye_temperature_of_the_mean_frequency_K": 283, "widest_gap_cm-1": 0, "zero_point_energy_meV_per_atom": 27.5, "vibrational_free_energy_meV_per_atom": {"50 K": 27, "100 K": 23, "200 K": 2, "298 K": -30, "600 K": -171, "1000 K": -418}, "vibrational_entropy_J_per_K_mol_atoms": {"50 K": 3.6, "100 K": 12.4, "200 K": 26.4, "298 K": 35.7, "600 K": 52.7, "1000 K": 65.4}, "isochoric_heat_capacity_J_per_K_mol_atoms": {"50 K": 7.9, "100 K": 17.2, "200 K": 22.5, "298 K": 23.8, "600 K": 24.7, "1000 K": 24.8}, "isochoric_specific_heat_at_298_K_J_per_g_K": 0.171, "mean_on_site_force_constant_N_per_m": {"Ir": 259, "Sb": 177}, "rms_displacement_along_one_axis_at_298_K_Å": {"Ir": 0.058, "Sb": 0.069}, "rms_displacement_along_one_axis_at_0_K_Å": {"Ir": 0.027, "Sb": 0.033}}, "measured": ["Measured: Debye temperature 303 K (skutterudite)."], "ground_state": {"method": "r²SCAN", "program": "dft", "energy_above_hull_meV_per_atom": 0, "magnetic_order": "none"}, "notes_on_the_results": {"notes": ["The zone's boundary is listed only where a wave doubles the cell. The softest mode there has 69% of its kinetic energy on Sb and 31% on Ir.", "The spectrum has no gap wider than 6 cm⁻¹.", "The remaining notes are on the crystal's structure and ground state.", "In r²SCAN, a gap as narrow as this crystal's is often half the real one, or less."]}, "run_times": {"this_property": ["r²SCAN single point (16 atoms, 6×6×6 k-mesh): 27 s on 4 vCPUs (AMD EPYC).", "r²SCAN single point, 23 runs: from 48 s (16 atoms, 6×6×6 k-mesh) to 5.2 min (32 atoms, 108 k-points) on 16 vCPUs (AMD EPYC), summing to 50 min.", "r²SCAN DFPT permittivity and Born charges with their ground state (16 atoms, 5×5×5 k-mesh, 9×9×9 k-mesh for the density and further k-points of its own for the field's response): 77 s on 16 vCPUs (AMD EPYC).", "phonopy, phonon spectrum and thermal properties from given force constants (16 atoms): 3 s on 4 vCPUs (AMD EPYC).", "phonopy, phonon density of states from given force constants (16 atoms): 2 s on 4 vCPUs (AMD EPYC).", "phonopy, phonon dispersion from given force constants (16 atoms): 2 s on 4 vCPUs (AMD EPYC).", "Together these used 14 vCPU-hours."]}}